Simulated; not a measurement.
{"formula": "CuFeO2", "space_group": "R-3m", "property": "relaxed structure and ground state", "method": {"name": "B3LYP", "program": "dft", "in_general": "The crystal is relaxed with density functional theory in a plane-wave PAW code, using B3LYP, a hybrid functional that was fitted to molecules, with a fifth of exact exchange, with spin. DFT starts from a learned potential's guess (PET-MAD or PET-OMat) where that lies near the starting structure, and from the starting structure too where the guess goes far. A few collinear magnetic orders are tried wherever a moment survives, and the relaxation keeps the starting symmetry unless such an order lowers it. All this is at 0 K, for perfectly ordered crystals, without zero-point energy, spin–orbit coupling, a Hubbard U or long-range dispersion forces. Here r²SCAN relaxes each crystal first and searches its magnetic orders. B3LYP then relaxes it again on a coarser k-mesh, and its energy is corrected to the usual mesh by the change that r²SCAN shows between the two. In HSE06, where we tested it, that leaves an error of about 2 meV per atom in an insulator, and up to 20 in a metal. Where both functionals give a crystal no moments and a gap of over 0.15 eV, and r²SCAN shows that the coarser mesh displaces its structure, that is corrected in the same way."}, "values": {"volume_Å3_per_atom": 11.79, "density_g_per_cm3": 5.33, "formation_energy_eV_per_atom": -1.353, "band_gap_eV": 2.15, "least_direct_gap_eV": 2.23, "magnetic_order": "antiferromagnetic", "net_spin_moment_μB_per_formula_unit": 0.0, "largest_atomic_spin_moment_μB": 3.99}, "structure": {"cell": {"a": 3.081, "c": 17.203}, "sites": [["Cu", "3a", 0, 0, 0], ["Fe", "3b", 0, 0, 0.5], ["O", "6c", 0, 0, 0.1076]], "relaxed_in": "B3LYP", "starting_structure": "a measured one from the Crystallography Open Database", "before_relaxation": {"space_group": "R-3m", "cell": {"a": 3.035, "c": 17.166}, "sites": [["Cu", "3a", 0, 0, 0], ["Fe", "3b", 0, 0, 0.5], ["O", "6c", 0, 0, 0.104]]}}, "measured": ["Measured at an unlisted temperature: a = 3.035 Å and c = 17.166 Å (Solid State Sciences 5, 1239, 2003; COD 1533117). The relaxed volume is 3.3% larger. In the measured cell, the relaxed fractional coordinates put every atom within 0.07 Å of its measured place."], "notes_on_the_results": {"notes": ["Relaxed CuFeO₂: space group R-3m, 4 atoms in the primitive cell, 11.79 Å³ per atom, 5.33 g/cm³", "Neighbours: Cu has 2 O at 1.85 Å (180° apart). Fe has 6 O at 2.05 Å [FeO₆ octahedron, angles 82 to 98°]. O has 1 Cu at 1.85 Å and 3 Fe at 2.05 Å. The shortest Cu–Cu distance is 3.08 Å, Fe–Fe 3.08 Å and Cu–Fe 3.37 Å.", "Formation energy: −1.353 eV per atom, from fcc Cu (space group Fm-3m), ferromagnetic bcc Fe (space group Im-3m) and O₂ molecules.", "Magnetism: antiferromagnetic, with no net moment. Spins are opposed in 2/3 of the Fe–Fe pairs at 3.08 Å. The moments within atomic spheres, whose radii are about 0.4 of each atom's shortest bond and so grow with it, are Fe ±3.99, O ±0.10 μB. r²SCAN searched the magnetic orders from 11 collinear starts, and its best with opposed spins was then relaxed in B3LYP, as were parallel spins. In B3LYP it lies 6.1 meV per Fe below them. In r²SCAN itself, the best order with opposed spins lies 34 meV per Fe below parallel spins.", "This order strains the crystal by up to 0.3% and shifts atoms by up to 0.01 Å, which is averaged out in the structure above.", "r²SCAN had relaxed the crystal to 11.32 Å³ per atom.", "Band gap (B3LYP): 2.15 eV, indirect. The least direct gap is 2.23 eV. That is in the zone of the magnetic cell, which is 4 times as large as the crystal's primitive cell and folds its bands. On this structure r²SCAN's gap is 0.70 eV, and its least direct gap is 0.77 eV."]}, "run_times": {"this_calculation": ["r²SCAN single point, 16 runs: from 1 s (4 atoms, 256 k-points, light settings) to 54 s (16 atoms, 64 k-points, spin-polarised) on 4 vCPUs, summing to 4.6 min.", "r²SCAN single point, 4 runs (spin-polarised): from 8 s (8 atoms, 432 k-points) to 23 s (16 atoms, 192 k-points) on 16 vCPUs (AMD EPYC), summing to 60 s.", "r²SCAN relaxation (4 atoms, 400 k-points, spin-polarised, 5 steps): 21 s on 4 vCPUs (AMD EPYC).", "r²SCAN relaxation, 2 runs (spin-polarised, 7 steps): 19 s (8 atoms, 200 k-points) and 61 s (16 atoms, 120 k-points) on 16 vCPUs (AMD EPYC).", "B3LYP single point, 5 runs (spin-polarised): from 30 s (4 atoms, 256 k-points) to 3.6 min (16 atoms, 64 k-points) on 16 vCPUs, summing to 11 min.", "PBEsol+U single point, 2 runs (spin-polarised): 2 s (4 atoms, 50 k-points) and 7 s (16 atoms, 16 k-points) on 4 vCPUs (AMD EPYC).", "B3LYP relaxation, 2 runs (spin-polarised): 2.1 min (4 atoms, 256 k-points, 6 steps) and 14 min (16 atoms, 64 k-points, 7 steps) on 16 vCPUs (AMD EPYC).", "r²SCAN single point with band energies, 2 runs (16 atoms, 192 k-points, spin-polarised): 15 s (bands at 45 k-points) and 25 s (bands at 201 k-points) on 16 vCPUs (AMD EPYC).", "B3LYP single point with band energies (16 atoms, 48 k-points, bands at 5 k-points, spin-polarised): 4.2 min on 16 vCPUs (AMD EPYC).", "Together these used 9.4 vCPU-hours."]}}